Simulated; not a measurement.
{"formula": "CsAgAlF6", "space_group": "Pnma", "property": "altermagnetism and spin splitting", "method": {"name": "r²SCAN", "program": "dft", "known_error": "Its classing of a given order agreed with a second analysis for all 137 antiferromagnets in our tests, so it is as sure as the calculated order and structure."}, "notes": ["The remaining notes are on the crystal's structure and ground state.", "r²SCAN can choose the wrong magnetic order, or give one to a crystal that really has none."], "caution": "Some of these results are doubtful; see the notes after them.", "values": {"is_altermagnet": false, "largest_spin_moment_within_a_sphere_μB": 0.53, "best_other_order_less_best_altermagnet_meV_per_magnetic_atom": -0.2}, "structure": {"cell": {"a": 7.346, "b": 7.231, "c": 10.349}, "sites": [["Cs", "4c", 0.0271, 0.25, 0.3701], ["Ag", "4c", 0.2062, 0.25, 0.7453], ["Al", "4a", 0, 0, 0], ["F", "4c", 0.0457, 0.25, 0.0034], ["F", "4c", 0.4526, 0.25, 0.8384], ["F", "8d", 0.1237, 0.516, 0.8501], ["F", "8d", 0.2083, 0.5376, 0.0872]], "relaxed_in": "r²SCAN", "starting_structure": "a measured one from the Crystallography Open Database"}, "ground_state": {"method": "r²SCAN", "program": "dft", "energy_above_hull_meV_per_atom": 0, "magnetic_order": "antiferromagnetic"}, "notes_on_the_results": {"notes": ["In the calculated order, spins are opposed in all of the Ag–Ag pairs at 3.67 Å. The real crystal's pattern can be another.", "It isn't an altermagnet, since an inversion takes one spin's atoms to the other's, which makes the two spins' bands the same at every k-point. Of the orders that were searched, the best altermagnet lies within 1 meV per Ag of it, which is too close to rank. That compares the best order of each sort on the structure and k-points of the search's rougher runs, and so leaves out what each gains by relaxing.", "The remaining notes are on the crystal's structure and ground state.", "Without a U, the gap in r²SCAN of a compound with moments on an open d shell can be several times too narrow."]}}